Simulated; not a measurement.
{"film": "amorphous In–Ga–Zn oxide (In:Ga:Zn = 3:1:1)", "defect": "a proton", "series": "Protons in whole cells of amorphous In–Ga–Zn oxides, from film to film", "method": "Plane-wave PAW DFT in our DFT code, at the one k-point (¼, ¼, ¼) and at the film's own fixed lattice. r²SCAN found the structures, with the middle of a smooth cutoff at 330 eV in the searches and then at 540 eV. HSE06, DD-PBE0 and HISS are single points at those structures, at 510 eV. DD-PBE0 has 1/ε∞ = 0.26 of exact exchange, by the film's calculated ε∞, and HISS is a double range-separated hybrid. An even number of electrons was relaxed without spin, and then tested for a lower magnetic state in r²SCAN, but not in the hybrids. \"HSE06, relaxed\" has each structure converged again in HSE06. The search alone was at the k-point (½, ½, ½). A site is named by the metals about its O in the perfect film. The proton was relaxed from three starts on every O, and from more on the lower ones, with no anneal of the film. The hydride was relaxed in holes throughout the cell, and again about the lowest. A minimum or a hop wasn't kept if its atoms that move over 0.5 Å are 20 or more, and form a chain across the cell, and so join their own images. A glass can relax for good when it's disturbed. So at low or limiting minima the defect was undone and the film relaxed, and any gain of over 0.05 eV was added back there, and at each minimum that is nearer to that film than to the first. That test can miss a gain, so a low site may still owe some of its depth to one. It can also find a gain that a form hadn't taken, which puts that form too high. At −1, H was also searched throughout the cell as a hydroxyl beside two electrons that metals trap, mostly by drawing two metals together as the O between them made way. That search was at (¼, ¼, ¼), and passed over any form whose undoing left the glass itself lower. Each such form has its own correction for images. It had no hops, so how fast it arises is unknown. Hops between those minima were then tried in rounds, the likeliest to carry the flow first, by nudged elastic bands or from guessed saddles, and each saddle was converged and relaxed down both sides. It gets the lesser of their gains, and lies no lower than either. A converged elastic band also joins its own ends, at its top, and a low one that failed to was run longer, with twice the images. A band can step over a narrow saddle or a gain, or pass through a minimum or a hop that spans the cell, and so may join its ends too low. The search paired only minima whose O lie within 3.5 Å in the perfect film, and tried at most two hops between two O. But the film can shift two O together, so a last stage also allowed pairs whose O lie further apart, and any hop that was guessed to be low. It tried those that were likely to lower the way across, in up to six rounds. The long-range barrier is the top of the lowest way that was found from a site to its own periodic image, over the cell's lowest site, without the zero-point energy. The diffusivity D is that of one defect in equilibrium on the whole periodic network, as the mean of three axes. The search aims at the lowest way in any direction, so D is often that of one channel, which repeats from cell to cell. Rates are from harmonic transition-state theory with quantum modes and no thermal expansion, times Skodje and Truhlar's tunnelling factor for a parabolic barrier. A prefactor is one saddle's rate divided by exp(−barrier/kT), so it includes the zero-point energy, which the barrier leaves out. Every method's rate has r²SCAN's prefactor, in which any other mode within 15 cm⁻¹ of zero counts as 15. The modes are the whole cell's, at the search's settings. A site's share of the time includes its vibrations' free energy, and a rate from the lowest site counts only for that site's share. Only the sites and saddles that matter most were converged at 540 eV, and have their own hybrids and modes. The rest keep the search's energies, moved as those moved on average, though a hybrid can reorder them by a few tenths of an eV. A linear fit of ours, of the hybrids' energies to interatomic distances, then picked any further minima of charge +1 that a hybrid might put under the lowest, and up to three of those were converged too. One was passed over if it lay in another relaxed film, or if its own or a neighbour's undoing showed a gain in r²SCAN, or by that fit one of over half its depth in a hybrid. No value is the fit's. It also picked saddles to converge, where their assumed heights made a hybrid's way across seem too low or too high. A step's free energy is never taken as lower than that of either end. Where unconverged minima more than halved D in that way, the weightiest were converged too. A missed hop would make D too low, and a missed deeper site too high. A real film also has rarer and deeper sites than one cell, and other defects that trap, so fewer defects should move more slowly there. A formation energy has the Fermi level at the same method's conduction edge, with the atoms at rest, counts O from ½O₂ and H from ½H₂, and has Kumagai and Oba's correction for a charge's images, as the mean over the cell's converged structures at that charge. The level is the Fermi level at which the lowest forms that were found at the two charges tie, wherever they lie in the cell. It's counted from that edge, so one in the gap is negative. D at the edge is for the Fermi level at the conduction edge, if the proton freely becomes the cell's lowest hydride or, where that was searched, its lowest hydroxyl beside two trapped electrons, which are assumed not to move. It counts H's own three modes in each. A hydride can in fact hop, which may raise it by several decades where the (+1/−1) level is in the gap, while a lower form at −1 would lower it. In, Ga and Zn count as bonded to O within 2.65, 2.35 and 2.5 Å, and to H within 2.45, 2.2 and 2.25. A bond to O is broken or made if it passes that by 0.15 Å on both sides.", "film's_making": "The film is modelled by 8 cubic, periodic and stoichiometric cells of 168 atoms, with no surface and no hydrogen of their own. A learned potential cooled each from a melt, at 10 K/ps from 1,900 to 700 K, at no pressure. r²SCAN relaxed the cells to zero pressure, though a cube keeps a shear stress of about 1 GPa, and aged them: it put a vacancy (neutral, and +2) or a proton at each O, or a hydride beside each metal atom, relaxed, undid that and relaxed again, and kept any form that was over 0.04 eV lower with no O–O or metal–metal bond. A wider search can still find lower ones. A sputtered or ALD film isn't made so, and its structure may differ.", "known_errors": "In six cells of different compositions, r²SCAN's search went on with more starts at every O and about 70% more hops, but within its limits on which minima it pairs. That moved the barrier by at most 0.04 eV (3%), and D at 300 °C by at most 0.4 of a decade. An anneal by a learned potential, of 32 ps at up to 900 K, then led to a deeper site in two, by 0.12 and 0.18 eV (9 and 15% of the barrier, and about a decade in D), or in all six, by up to 0.5, if changes that span the cell count. In 14 cells the lowest site and the two weightiest saddles were converged again in a cell eight times as large, in r²SCAN at the lower cutoff and with no new search. The heights of 27 saddles moved by 0.12 eV (root mean square; 9% of the mean barrier), and by up to 0.3, while 1 didn't converge. None of those cells was of lowered density. Some of a site's depth in a hybrid may be a gain of the film's that r²SCAN lacks. The remaining tests were of single hops in such films. At the full cutoff and with opposite finite differences, 12 hops' r²SCAN prefactors moved by 0.08 of a decade (root mean square; 20%), but the harmonic approximation itself wasn't tested. At the same structures, 31 r²SCAN barriers differed in VASP by 0.05 eV (root mean square; 6%). Against the RPA at the same structures, 36 barriers of defects with H were on average 12% lower in r²SCAN, and 7 to 8% in HSE06 and DD-PBE0, while HISS's scattered by 12%. For 24 of bare vacancies, the root mean square difference was 5% in HSE06 and DD-PBE0, 10% in r²SCAN and 14% in HISS.", "lab_check": "For H⁺ in crystalline In₂O₃, HSE06's diffusivity at 450 °C was 6 times the measured one, within our bar of 30 times, but its activation energy was 44% (0.21 eV) too high, which misses our bar of 25%. In amorphous InGaZnO₄, HSE06's diffusivity (a geometric mean of eight cells) was off from four measured ones by a factor of 12 (from the logarithms' root mean square), within the bar of 30, being about 12 times too low at 100 °C and 19 times too high at 400. Its activation energy was 54% (0.44 eV) over the slope through those four, which misses the bar of 25%, and the other methods' were 46 to 68% over. The search was widened after the first comparison, in which HSE06 had a factor of 14 and 61%. The four are from one study, by way of a later paper's figure, of films rich in H whose ratio we took to be 1:1:1, and don't lie on one line: deuterium's slope up to 200 °C is 0.89 eV, and H's from 300 °C is 1.29. In crystalline ZnO, where we set no bar as measured slopes disagree, HSE06's diffusivity at 300 °C was about 85 times two measured ones, which traps may lower. Models of films' anneals and transistors' drift that were built on like calculations have missed their tests against measurements.", "cell": {"name": "cell 3", "atoms": "In42 Ga14 Zn14 O98", "side_Å": 13.0, "film's_density_g/cm³": 6.27, "defects_per_cm³": "5e+20"}, "search": "438 relaxations and 394 tried hops (34 of them in the last stage) gave 331 minima and 289 saddles that were kept. Of those, 7 sites and 15 tops were converged at 540 eV and kept, which in r²SCAN at 300 °C have 87% of the defect's time and 76% of the resistance. The main ones are given.", "lowest_sites": [{"site": "O 116 (Ga2)", "hydrogen": [{"nearest_O_Å": 0.998, "next_O_Å": 1.69, "between_those_O_Å": 2.64, "nearest_O's_metals": "Ga at 1.87 Å (4 O), Ga at 1.88 Å (4 O)", "Bader_charge_e": 0.65}], "film's_change": {"furthest_move": "Ga by 0.84 Å", "move_over_0.5_Å": "1 Ga, 1 Zn, 1 In and 2 O", "bonds_broken": "1 In–O, 1 Ga–O and 1 Zn–O", "bonds_made": "1 In–O, 1 Ga–O and 1 Zn–O"}, "over_the_lowest_eV": {"r²SCAN": 0.0, "HSE06": 0.0, "DD-PBE0": 0.0, "HISS": 0.0, "HSE06, relaxed": 0.0}, "share_of_the_defect's_time_in_r²SCAN": {"100 °C": "14%", "400 °C": "7%"}}, {"site": "O 114 (In4Zn)", "hydrogen": [{"nearest_O_Å": 0.972, "next_O_Å": 2.23, "between_those_O_Å": 3.18, "nearest_O's_metals": "In at 2.24 Å (5 O), In at 2.33 Å (6 O), In at 2.37 Å (6 O), Zn at 2.50 Å (5 O)", "Bader_charge_e": 0.57}], "film's_change": {"furthest_move": "Ga by 0.94 Å", "move_over_0.5_Å": "1 Ga, 2 In, 2 O and 1 Zn", "bonds_broken": "2 In–O, 1 Ga–O and 1 Zn–O", "bonds_made": "3 In–O, 1 Ga–O and 1 Zn–O"}, "over_the_lowest_eV": {"r²SCAN": 0.02, "HSE06": 0.06, "DD-PBE0": 0.06, "HISS": 0.06, "HSE06, relaxed": 0.08}, "share_of_the_defect's_time_in_r²SCAN": {"100 °C": "3%", "400 °C": "2%"}}, {"site": "O 99 (In3)", "hydrogen": [{"nearest_O_Å": 1.03, "next_O_Å": 1.51, "between_those_O_Å": 2.54, "nearest_O's_metals": "In at 2.20 Å (6 O), In at 2.24 Å (6 O), In at 2.28 Å (6 O)", "Bader_charge_e": 0.62}], "film's_change": {"furthest_move": "O by 0.54 Å", "move_over_0.5_Å": "1 O"}, "over_the_lowest_eV": {"r²SCAN": 0.04, "HSE06": 0.13, "DD-PBE0": 0.14, "HISS": 0.22, "HSE06, relaxed": 0.12}, "share_of_the_defect's_time_in_r²SCAN": {"100 °C": "52%", "400 °C": "29%"}}], "lowest_way_across_in_r²SCAN": {"steps": 17, "sites": "O 75 (In3Zn), O 90 (In3), O 141 (In2Ga), O 124 (InGa2), O 109 (InGaZn), O 96 (In2Zn2), O 162 (In2Zn), O 85 (InZn2), O 75 (In3Zn)"}, "limiting_steps": [{"step": "the film rearranges about the defect", "top": "a saddle", "sites": ["In2Ga"], "H_moves_Å": 0.55, "film's_change": {"furthest_move": "O by 1.14 Å", "move_over_0.5_Å": "2 O, 1 In and 1 Zn", "bonds_broken": "3 In–O and 1 Zn–O", "bonds_made": "1 In–O and 1 Zn–O"}, "hydrogen": [{"nearest_O_Å": 0.99, "next_O_Å": 1.86, "between_those_O_Å": 2.75, "nearest_O's_metals": "Ga at 1.89 Å (4 O), In at 2.26 Å (5 O)", "Bader_charge_e": 0.6}], "atoms_within_3.5_Å_of_the_moving_H_xyz": "H 0.00 0.00 0.00; O 0.32 0.48 -0.81; O -1.40 -0.93 0.80; Ga 1.51 -0.75 -1.61; In -2.41 0.43 -0.32; O 1.36 -2.24 -0.41; In 0.34 2.65 -0.18; O 1.02 1.93 1.62; In -0.64 -2.70 0.24; O -1.58 2.17 0.79; Ga -0.86 1.71 2.47; O 2.41 -0.51 2.02; Ga 2.72 1.25 1.46; O -0.46 0.12 3.31", "imaginary_wavenumber_cm⁻¹": 100, "over_the_lowest_site_eV": {"r²SCAN": 1.25, "HSE06": 1.36, "DD-PBE0": 1.37, "HISS": 1.49, "HSE06, relaxed": 1.23}, "prefactor_from_r²SCAN's_lowest_site_THz": {"100 °C": 660.0, "200 °C": 630.0, "300 °C": 620.0, "400 °C": 620.0}, "share_of_the_network's_resistance_in_r²SCAN": {"100 °C": "20%", "400 °C": "15%"}}, {"step": "the film rearranges about the defect", "top": "a saddle", "sites": ["In2Ga"], "H_moves_Å": 0.53, "film's_change": {"furthest_move": "O by 1.15 Å", "move_over_0.5_Å": "1 O and 1 In", "bonds_made": "2 In–O"}, "hydrogen": [{"nearest_O_Å": 0.987, "next_O_Å": 1.9, "between_those_O_Å": 2.77, "nearest_O's_metals": "Ga at 1.89 Å (4 O), In at 2.26 Å (5 O)", "Bader_charge_e": 0.59}], "atoms_within_3.5_Å_of_the_moving_H_xyz": "H 0.00 0.00 0.00; O 0.30 0.46 -0.82; O -1.44 -0.92 0.83; Ga 1.52 -0.75 -1.60; In -2.44 0.44 -0.31; O 1.38 -2.21 -0.38; In 0.29 2.63 -0.18; O 0.99 1.91 1.60; In -0.63 -2.66 0.25; O -1.61 2.16 0.79; Ga -0.89 1.68 2.46; O 2.40 -0.51 2.06; Ga 2.71 1.26 1.48; O -0.48 0.11 3.34", "imaginary_wavenumber_cm⁻¹": 110, "over_the_lowest_site_eV": {"r²SCAN": 1.15, "HSE06": 1.22, "DD-PBE0": 1.22, "HISS": 1.3, "HSE06, relaxed": 1.24}, "prefactor_from_r²SCAN's_lowest_site_THz": {"100 °C": 23.0, "200 °C": 23.0, "300 °C": 24.0, "400 °C": 24.0}, "share_of_the_network's_resistance_in_r²SCAN": {"100 °C": "18%", "400 °C": "3%"}}, {"step": "the proton turns on its O", "top": "a saddle", "sites": ["In2Zn2"], "H_moves_Å": 2.27, "film's_change": {"furthest_move": "O by 0.94 Å", "move_over_0.5_Å": "1 O", "bonds_broken": "1 In–O and 1 Zn–O", "bonds_made": "1 In–O"}, "hydrogen": [{"nearest_O_Å": 0.973, "next_O_Å": 2.1, "between_those_O_Å": 3.04, "nearest_O's_metals": "Zn at 1.94 Å (4 O), In at 2.22 Å (5 O), In at 2.46 Å (6 O)", "Bader_charge_e": 0.55}], "atoms_within_3.5_Å_of_the_moving_H_xyz": "H 0.00 0.00 0.00; O -0.55 0.80 0.09; O 1.62 -1.29 -0.30; Zn 0.93 -1.24 1.42; Zn 0.81 2.17 0.27; In -1.54 0.50 -1.87; O -0.70 -0.94 2.37; O -2.62 -0.96 -0.90; In -1.23 1.33 2.40; O 0.10 1.31 -2.86; In 0.70 -2.76 -1.52; O 0.84 2.12 2.31; O 2.65 2.04 -0.28", "imaginary_wavenumber_cm⁻¹": 143, "over_the_lowest_site_eV": {"r²SCAN": 1.08, "HSE06": 1.17, "DD-PBE0": 1.17, "HISS": 1.25, "HSE06, relaxed": 1.17}, "prefactor_from_r²SCAN's_lowest_site_THz": {"100 °C": 44.0, "200 °C": 45.0, "300 °C": 46.0, "400 °C": 47.0}, "share_of_the_network's_resistance_in_r²SCAN": {"100 °C": "9%", "400 °C": "16%"}}, {"step": "the proton moves to another O", "top": "a saddle", "sites": ["InZn2", "In3Zn"], "H_moves_Å": 1.5, "film's_change": {"furthest_move": "Zn by 0.63 Å", "move_over_0.5_Å": "1 Zn", "bonds_broken": "1 Zn–O"}, "hydrogen": [{"nearest_O_Å": 1.201, "next_O_Å": 1.25, "between_those_O_Å": 2.4, "nearest_O's_metals": "In at 2.12 Å (6 O), Zn at 2.26 Å (4 O), In at 2.43 Å (6 O), In at 2.44 Å (6 O)", "Bader_charge_e": 0.6}], "atoms_within_3.5_Å_of_the_moving_H_xyz": "H 0.00 0.00 0.00; O -1.07 -0.08 -0.53; O 1.22 -0.19 0.16; Zn 0.45 -1.71 -0.86; In 1.58 1.27 -1.29; In -2.25 -1.20 0.83; In -1.61 2.16 0.28; O 0.28 2.66 -0.59; O -0.44 -2.73 0.52; Zn 2.62 -0.84 1.44; O -1.06 2.25 2.29; O 0.93 0.74 -3.18; O -3.15 0.68 1.35", "imaginary_wavenumber_cm⁻¹": 974, "over_the_lowest_site_eV": {"r²SCAN": 1.25, "HSE06": 1.42, "DD-PBE0": 1.43, "HISS": 1.64, "HSE06, relaxed": 1.42}, "prefactor_from_r²SCAN's_lowest_site_THz": {"100 °C": 61000.0, "200 °C": 27000.0, "300 °C": 17000.0, "400 °C": 12000.0}, "share_of_the_network's_resistance_in_r²SCAN": {"100 °C": "7%", "400 °C": "3%"}, "sets_the_barrier_in": ["r²SCAN"]}, {"step": "the proton turns on its O", "top": "a saddle", "sites": ["In3"], "H_moves_Å": 2.16, "film's_change": {"furthest_move": "O by 0.47 Å", "bonds_broken": "1 In–O", "bonds_made": "1 Zn–O"}, "hydrogen": [{"nearest_O_Å": 0.965, "next_O_Å": 2.56, "between_those_O_Å": 3.03, "nearest_O's_metals": "In at 2.12 Å (5 O), In at 2.22 Å (5 O)", "Bader_charge_e": 0.55}], "atoms_within_3.5_Å_of_the_moving_H_xyz": "H 0.00 0.00 0.00; O -0.45 0.61 -0.60; In -0.93 -1.86 1.29; In 1.26 1.19 -1.73; O 2.41 -0.40 -0.78; O 0.11 -2.55 -0.54; O 1.08 -1.57 1.89; In -2.60 0.40 -1.10; In 2.14 -2.26 0.21; Zn 0.95 2.82 1.06; O -2.97 -1.20 0.25; O 2.21 2.50 -0.39; Ga -0.31 -2.42 -2.35; O -1.65 -0.81 2.89; O -0.55 2.51 2.34", "imaginary_wavenumber_cm⁻¹": 312, "over_the_lowest_site_eV": {"r²SCAN": 1.16, "HSE06": 1.33, "DD-PBE0": 1.34, "HISS": 1.54, "HSE06, relaxed": 1.34}, "prefactor_from_r²SCAN's_lowest_site_THz": {"100 °C": 2100.0, "200 °C": 1800.0, "300 °C": 1600.0, "400 °C": 1600.0}, "share_of_the_network's_resistance_in_r²SCAN": {"100 °C": "2%", "400 °C": "2%"}, "sets_the_barrier_in": ["HISS"]}, {"step": "the proton turns on its O", "top": "a saddle", "sites": ["In4"], "H_moves_Å": 2.37, "film's_change": {"furthest_move": "O by 0.43 Å"}, "hydrogen": [{"nearest_O_Å": 0.973, "next_O_Å": 2.0, "between_those_O_Å": 2.73, "nearest_O's_metals": "In at 2.18 Å (6 O), In at 2.27 Å (6 O), In at 2.30 Å (5 O)", "Bader_charge_e": 0.58}], "atoms_within_3.5_Å_of_the_moving_H_xyz": "H 0.00 0.00 0.00; O 0.68 -0.08 0.69; O -1.06 -1.43 -0.92; O -0.98 1.39 -1.10; In -0.23 2.04 0.84; In 0.85 -2.13 -0.02; O -1.79 0.87 1.68; In -0.30 -0.30 -2.57; In -2.64 0.25 -0.27; O 1.60 -1.21 -1.93; In 2.01 0.08 2.52; In -1.56 -1.36 2.52; O -0.43 -2.88 1.50; O 1.67 2.23 1.73; O 2.92 1.32 -1.22; O 2.32 -2.10 1.52", "imaginary_wavenumber_cm⁻¹": 388, "over_the_lowest_site_eV": {"r²SCAN": 1.28, "HSE06": 1.35, "DD-PBE0": 1.35, "HISS": 1.41, "HSE06, relaxed": 1.36}, "prefactor_from_r²SCAN's_lowest_site_THz": {"100 °C": 220.0, "200 °C": 190.0, "300 °C": 180.0, "400 °C": 180.0}, "share_of_the_network's_resistance_in_r²SCAN": {"100 °C": "1%", "400 °C": "1%"}, "sets_the_barrier_in": ["HSE06", "DD-PBE0", "HSE06, relaxed"]}], "long-range_barrier_eV": {"r²SCAN": 1.25, "HSE06": 1.35, "DD-PBE0": 1.35, "HISS": 1.54, "HSE06, relaxed": 1.36}, "its_range_across_methods": {"eV": 0.29, "percent_of_their_mean": 21}, "that_barrier_plus_the_lowest_site's_formation_energy_eV": {"r²SCAN": -0.14, "HSE06": 0.0, "DD-PBE0": 0.33, "HISS": 0.43, "HSE06, relaxed": 0.05}, "level_(+1/−1)_between_the_lowest_forms,_with_H⁻_alone_at_−1,_from_the_conduction_edge_eV": {"r²SCAN": 1.35, "HSE06": 1.28, "DD-PBE0": 0.93, "HISS": 0.96, "HSE06, relaxed": 1.23}, "that_level_with_the_lower_of_H⁻_and_a_hydroxyl_beside_two_trapped_electrons_eV": {"r²SCAN": 0.82, "HSE06": 0.75, "DD-PBE0": 0.43, "HISS": 0.55, "HSE06, relaxed": 0.7}, "methods_agree_on_that_one's_sign": true, "note_on_it": "In r²SCAN it rests on a shallow trap, whose electrons the band may take in a larger cell.", "diffusivity": {"100 °C": {"log10_of_D_in_cm²/s": {"r²SCAN": -16.7, "HSE06": -17.3, "DD-PBE0": -17.4, "HISS": -19.3, "HSE06, relaxed": -17.2}, "range_in_decades": 2.6, "log10_of_D_at_the_edge": "the same", "proton's_over_deuteron's_in_r²SCAN": 1.6}, "200 °C": {"log10_of_D_in_cm²/s": {"r²SCAN": -13.5, "HSE06": -13.8, "DD-PBE0": -13.9, "HISS": -15.2, "HSE06, relaxed": -13.8}, "range_in_decades": 1.7, "log10_of_D_at_the_edge": "the same", "proton's_over_deuteron's_in_r²SCAN": 1.4}, "300 °C": {"log10_of_D_in_cm²/s": {"r²SCAN": -11.4, "HSE06": -11.6, "DD-PBE0": -11.7, "HISS": -12.6, "HSE06, relaxed": -11.6}, "range_in_decades": 1.2, "log10_of_D_at_the_edge": "the same", "proton's_over_deuteron's_in_r²SCAN": 1.3}, "400 °C": {"log10_of_D_in_cm²/s": {"r²SCAN": -10.0, "HSE06": -10.1, "DD-PBE0": -10.2, "HISS": -10.9, "HSE06, relaxed": -10.0}, "range_in_decades": 0.9, "log10_of_D_at_the_edge": "the same", "proton's_over_deuteron's_in_r²SCAN": 1.3}}, "Arrhenius_fit_of_D": {"activation_energy_eV": {"r²SCAN": 1.12, "HSE06": 1.2, "DD-PBE0": 1.21, "HISS": 1.4, "HSE06, relaxed": 1.19}, "log10_of_D0_in_cm²/s": {"r²SCAN": -1.6, "HSE06": -1.1, "DD-PBE0": -1.1, "HISS": -0.4, "HSE06, relaxed": -1.1}}, "notes": ["The defect was undone at 48 minima of charge +1, and gains of up to 0.47 eV were added back at 14 of all 331. Without that, r²SCAN's barrier in the search would be 1.61 eV and not 1.24."], "run_times": ["rough r²SCAN relaxations of a search, in our DFT code, 48 runs (168 atoms): 54 to 218 s each on 4 vCPUs (AMD EPYC, Intel Xeon).", "rough r²SCAN searches for saddles, from guesses or nudged elastic bands, with their descents, in our DFT code, 120 runs (169 atoms): 591 to 5,372 s each on 4 vCPUs (AMD EPYC, Intel Xeon).", "rough r²SCAN searches for saddles, from guesses or nudged elastic bands, with their descents, in our DFT code, 34 runs (169 atoms): 78 to 650 s each on 8 vCPUs (AMD EPYC, Intel Xeon).", "rough r²SCAN relaxations of a search, in our DFT code, 6 runs (168 atoms): 33 to 102 s each on 8 vCPUs (AMD EPYC, Intel Xeon).", "r²SCAN relaxation and single point, in our DFT code, 7 runs (169 atoms): 12 to 14 s each on one H200.", "single points in HSE06, DD-PBE0, HISS, with the search for lower states, in our DFT code, 19 runs (169 atoms): 37 to 56 s each on one H200.", "HSE06 relaxation and single point, in our DFT code, 7 runs (169 atoms): 20 to 23 s each on one H200.", "the whole cell's rough r²SCAN force constants, by finite differences, in our DFT code, 19 runs (169 atoms): 122 to 149 s each on one H200.", "r²SCAN saddle search and single point, in our DFT code, 12 runs (169 atoms): 13 to 21 s each on one H200.", "HSE06 saddle search and single point, in our DFT code, 12 runs (169 atoms): 27 to 42 s each on one H200.", "the molecule H₂ in each method, in our DFT code (2 atoms): 46 s on one H200.", "r²SCAN saddle search and single point, in our DFT code, 3 runs (169 atoms): 270 to 484 s each on 8 vCPUs (AMD EPYC, Intel Xeon).", "single points in HSE06, DD-PBE0, HISS, with the search for lower states, in our DFT code, 3 runs (169 atoms): 43 to 49 s each on one H100.", "HSE06 saddle search and single point, in our DFT code, 3 runs (169 atoms): 32 to 37 s each on one H100.", "the whole cell's rough r²SCAN force constants, by finite differences, in our DFT code, 3 runs (169 atoms): 152 to 167 s each on one H100."]}